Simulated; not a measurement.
{"what": "the O 1s, Ga 2p, In 3d and Zn 2p XPS lines at a defect", "defect": "a vacancy of O", "passivant": "H", "place": "2.3 Å into the amorphous InGaZnO₄ from interface 1, amorphous InGaZnO₄ under amorphous SiO₂", "stack": "amorphous SiO₂ on amorphous InGaZnO₄ (model 2)", "model": "The clean cell has 245 atoms and is 11.0 × 11.0 Å in the plane. It repeats 14 Å of amorphous InGaZnO₄ and 13 Å of amorphous SiO₂, with no vacuum. The periodic stack has 14 Å of amorphous InGaZnO₄ and 13 Å of amorphous SiO₂, with two abrupt interfaces and no hydrogen. Both glasses were melted and quenched together, with walls to keep their cations from mixing, on the learned potential NEP89, and then annealed on the learned potential PET-MAD, while a restraint kept the layers from polarising along the normal. This one was chosen from 8 that r²SCAN relaxed, by their energies, gaps, built-in fields and odd coordinations. r²SCAN aged it by keeping whichever of 280 local disturbances lowered it, and relaxed its atoms and its period at a fixed area. It is one model of many possible local structures.", "method": "XPS binding energies by ΔSCF in VASP 6.6.1, with plane waves to 420 eV and PAW potentials, in the screened hybrid HSE06, the meta-GGA r²SCAN and the GGA PBEsol, each self-consistent. A binding energy is the total energy with one core electron taken from one atom, less the ground state's, with the atoms held. The valence electrons relax about the hole. The hole is spherical and has no spin, and the other core electrons are frozen, so there are no multiplets, spin–orbit splittings, satellites or widths. The structures were relaxed beforehand in our DFT code's HSE06. The runs have the one k-point (¼, ¼, ¼). The electron leaves the cell, and the hole's periodic images are removed by this study's own solution of Komsa and Pasquarello's model, with the layers' calculated optical permittivities. That leaves a lone hole at its nearest interface, with the thick layer on each side going on for ever, and with any layer of under 8.5 Å between them as it is. No layer has free carriers. The defect has the lowest form that a search found near its site, from starts that were built by rule or proposed by learned potentials. It's named as it was built, and its bonds show what it became. Only a few of the added and near atoms have a hole. Most near ones were picked for a bond to an added atom or for the largest change of their potential in our DFT code, so they aren't typical. Each charge has the spin that a search for lower electronic states found in our DFT code, and keeps it with the hole. Of the charges that stayed at the defect, those given are up to three that HSE06 has lowest as the Fermi level crosses the upper half of the gap of amorphous InGaZnO₄, with the one at its top, and the neutral one of a bare O vacancy. None under −4 was tried, and those over +4 only for some impurities and added protons. The defect's own images are removed by that model too, with static permittivities, and its cell is lined up with the clean stack at the far atoms. The PAW files are Ga_d, H, In_d, O, Si_GW and Zn. VASP's warning from BRMIX comes once, as a charged cell's run starts from neutral atoms' densities, and is harmless there. Where mixing didn't settle, a run went on by direct minimisation, and any error from FEXCP is that first try's.", "known_errors": "Against measurements, this study's HSE06 values (r²SCAN's at metals) were off on average by 0.32 eV (28.4%) in 55 shifts of atoms at interfaces or defects (with the right sign in 50 of the 51 of 0.3 eV or more), 0.33 eV (12.1%) in 16 shifts between layers (with the right sign in 16 of the 16 of 0.3 eV or more) and 0.42 eV (42% of a typical shift of 1 eV) in 38 lines counted from another element's or from a metal's Fermi level. Our marks are 25% with nine right signs in ten for each of the first two groups, and 0.5 eV for the third. By those, the first misses. Without GeO₂'s values, whose miss led us to change Ge's PAW file, the first group was 0.29 eV (26.6%) off, and the first misses. 49 more measured values have no calculated one. A measured peak's assignment to a bonding is itself often inferred, and some were measured on another shell, as Ga's and Ge's 3d. Of the shifts in the first two groups, O's 12 were 0.50 eV (32.1%) off; Ga's 6 were 0.39 eV (55%) off, too small; In's 2 were 0.20 eV (41%) off, too small. As a test of the frozen core, HSE06's shifts between gas molecules were set against all-electron ΔSCF in PySCF: O 1s was, on average over 15 shifts, 0.02 eV (1%) off; Ga 2p was, on average over 2 shifts, 0.08 eV (5%) too large; In 3d was, in one shift, within 0.01 eV (1%); Zn 2p was, on average over 2 shifts, 0.07 eV (5%) too small. In r²SCAN, a cell of twice the area moved six shifts in three clean stacks by up to 0.04 eV (4% of a shift of 1 eV), and a 4 × 4 mesh of k-points by up to 0.01. A shift between two layers includes this model's interface dipole. Its error can only be judged from the band offsets, which have the functional's own error too. In our DFT code's HSE06 its barrier for holes from amorphous InGaZnO₄ into amorphous SiO₂, as a mean over its interfaces, is 0.48 eV (30%) under one laboratory's measurement. Over this study's defects the size checks average 0.02, 0.03 and 0.07 eV at charges 0, ±1 and ±2 (about 9, 3 and 6% of the initial-state changes), though far-reaching forms have none. At ±3 and ±4, where few have one, the correction for the defect's images averages 0.4 eV (25%). No higher charge has one, so those are the least sure. ", "notes": ["With the defect in charge +3, the passivant has left the vacancy's neighbours, and bonds only to O120; the vacancy has moved or spread from the site that is named; O120 lies 1.5 Å from its own site in the clean stack; H246 lies 3.3 Å from the site of O106, on which it was put; 34 bonds beyond the defect's own atoms have formed or broken, so the changes include a rearrangement of the stack; the far atoms' levels scatter by up to 0.21 eV about the model of its charge (21% of a shift of 1 eV), so the correction and line-up that all its values share are less sure.", "Its lines weren't calculated."], "conventions": "A shift is positive where the binding energy is higher, and counts from a layer's mean line in the clean stack: O 1s, Ga 2p, In 3d and Zn 2p from that of the amorphous InGaZnO₄. A mean line is that of the layer's regular inner atoms, with their mean initial state and the mean screening of up to three of them. A shift's initial-state part is that of the core's Kohn–Sham level in the ground state, and its final-state part is the rest, which comes from how the hole is screened. Each binding energy is calculated as a difference from the same line in a gas, and put on an absolute scale by the measured O 1s at 539.9 eV in H₂O (as given in Huang, J. Chem. Theory Comput., 20, 7990, 2024) and Zn 2p₃/₂ at 1029.1 eV in Zn (as given in J. Chem. Phys., 68, 696, 1978). A shift uses no measured value. The valence edge of amorphous InGaZnO₄ is its bulk's, at the layer's middle in the clean stack, in each functional's own bands, and a crystal's includes spin–orbit coupling. Its distance from this cell's last filled level is our DFT code's, with r²SCAN's for PBEsol. A measurement from the Fermi level is higher by that level's height over the edge. An IAO charge is an atom's charge in our DFT code's intrinsic atomic orbitals, in HSE06, without the hole. Atoms keep their numbers in the clean stack. A depth counts from the plane that divides two layers, which an interface's own atoms can lie on either side of. Interface 1 is amorphous InGaZnO₄ under amorphous SiO₂. Interface 2 is amorphous InGaZnO₄ over amorphous SiO₂. Added atoms follow the last. A change is an atom's binding energy with the defect, less its own in the clean stack. Places in Å count from the defect's centre, with z across the layers. In the model of the images the defect is three Gaussian charges of either sign, at that centre and 4 Å above and below it, which add up to its own and are fitted to the far atoms' levels.", "mean_lines_of_the_clean_stack": [{"line": "In 3d", "layer": "amorphous InGaZnO₄", "inner_atoms": 8, "of_which_a_hole_counts_in_the_mean": 3, "shift_eV": "the zero", "In 3d binding energy from the valence edge of amorphous InGaZnO₄, less that of gaseous InCl₃ from the vacuum, eV": {"HSE06": -10.94, "r²SCAN": -10.19, "PBEsol": -9.98}, "standard_deviation_of_their_initial_state_shifts_in_PBEsol_eV": 0.25, "slope_of_the_layer's_initial_state_shifts_along_z_in_PBEsol_eV_per_nm": -0.07, "part of the line that is screening by the other layers, in the continuum model, eV": 0.05}, {"line": "Ga 2p", "layer": "amorphous InGaZnO₄", "inner_atoms": 17, "of_which_a_hole_counts_in_the_mean": 3, "shift_eV": "the zero", "Ga 2p binding energy from the valence edge of amorphous InGaZnO₄, less that of gaseous GaCl₃ from the vacuum, eV": {"HSE06": -11.16, "r²SCAN": -10.4, "PBEsol": -10.15}, "standard_deviation_of_their_initial_state_shifts_in_PBEsol_eV": 0.17, "slope_of_the_layer's_initial_state_shifts_along_z_in_PBEsol_eV_per_nm": -0.07, "part of the line that is screening by the other layers, in the continuum model, eV": 0.05}, {"line": "Zn 2p", "layer": "amorphous InGaZnO₄", "inner_atoms": 10, "of_which_a_hole_counts_in_the_mean": 3, "shift_eV": "the zero", "Zn 2p₃/₂ binding energy from the valence edge of amorphous InGaZnO₄, eV": {"HSE06": 1018.98, "r²SCAN": 1019.67, "PBEsol": 1019.78}, "standard_deviation_of_their_initial_state_shifts_in_PBEsol_eV": 0.25, "slope_of_the_layer's_initial_state_shifts_along_z_in_PBEsol_eV_per_nm": -0.07, "part of the line that is screening by the other layers, in the continuum model, eV": 0.05}, {"line": "O 1s", "layer": "amorphous InGaZnO₄", "inner_atoms": 46, "of_which_a_hole_counts_in_the_mean": 3, "shift_eV": "the zero", "O 1s binding energy from the valence edge of amorphous InGaZnO₄, eV": {"HSE06": 527.93, "r²SCAN": 528.75, "PBEsol": 529.07}, "standard_deviation_of_their_initial_state_shifts_in_PBEsol_eV": 0.33, "slope_of_the_layer's_initial_state_shifts_along_z_in_PBEsol_eV_per_nm": -0.07, "part of the line that is screening by the other layers, in the continuum model, eV": 0.04}, {"line": "O 1s", "layer": "amorphous SiO₂", "inner_atoms": 34, "of_which_a_hole_counts_in_the_mean": 3, "shift_eV": {"HSE06": 1.82, "r²SCAN": 1.83, "PBEsol": 1.73}, "O 1s binding energy from the valence edge of amorphous InGaZnO₄, eV": {"HSE06": 529.75, "r²SCAN": 530.58, "PBEsol": 530.8}, "standard_deviation_of_their_initial_state_shifts_in_PBEsol_eV": 0.21, "slope_of_the_layer's_initial_state_shifts_along_z_in_PBEsol_eV_per_nm": -0.48, "part of the line that is screening by the other layers, in the continuum model, eV": -0.09}], "the_same_atoms_in_the_clean_stack": [{"atom": "O120", "place": "0.6 Å into the amorphous InGaZnO₄ from interface 1", "bonds_angstrom": {"Ga6": 1.841, "In28": 2.045, "In36": 2.151}, "bond_angles_degrees": [98, 114, 137], "iao_charge": -0.84, "O 1s shift, eV": {"HSE06": 0.06, "r²SCAN": 0.02, "PBEsol": 0.02}, "parts_of_PBEsol's_shift_eV": {"initial_state": -0.23, "final_state": 0.25}}, {"atom": "Ga19", "place": "4.1 Å into the amorphous InGaZnO₄ from interface 1", "bonds_angstrom": {"O107": 1.843, "O106": 1.85, "O127": 1.855, "O202": 1.855}, "iao_charge": 1.09, "Ga 2p shift, eV": {"HSE06": -0.06, "r²SCAN": -0.06, "PBEsol": -0.03}, "parts_of_PBEsol's_shift_eV": {"initial_state": -0.03, "final_state": 0.0}}, {"atom": "In33", "place": "1.3 Å into the amorphous InGaZnO₄ from interface 1", "bonds_angstrom": {"O106": 2.097, "O122": 2.111, "O79": 2.151, "O241": 2.169, "O78": 2.19, "O186": 2.351}, "iao_charge": 1.25, "In 3d shift, eV": {"HSE06": 0.2, "r²SCAN": 0.19, "PBEsol": 0.19}, "parts_of_PBEsol's_shift_eV": {"initial_state": -0.03, "final_state": 0.22}}, {"atom": "Zn44", "place": "1.4 Å into the amorphous InGaZnO₄ from interface 1", "bonds_angstrom": {"O224": 1.907, "O106": 1.925, "O186": 1.97, "O234": 2.048}, "iao_charge": 1.53, "Zn 2p shift, eV": {"HSE06": 0.39, "r²SCAN": 0.35, "PBEsol": 0.36}, "parts_of_PBEsol's_shift_eV": {"initial_state": 0.2, "final_state": 0.16}}], "with_the_defect": [{"charge": "+3", "net_spin_moment_mu_B": 0, "Fermi levels at which our DFT code's HSE06 has it lowest of the charges that stayed at the defect, in eV over the valence edge of amorphous InGaZnO₄ where that layer comes nearest, in a gap of 2.62 eV": [0.0, 2.59], "place": "2.4 Å into the amorphous InGaZnO₄ from interface 1", "new_bonds_angstrom": {"Ga5–O109": 2.05, "Ga6–O202": 1.92, "Ga19–O89": 1.94, "In28–O126": 2.18, "In28–O134": 2.24, "In32–O96": 2.1, "In33–O126": 2.07, "In36–O192": 2.12, "Zn44–O126": 1.93, "Zn48–O63": 2.24, "Zn53–O92": 2.11, "Zn56–O186": 2.04, "Zn59–O131": 1.99, "Zn60–O66": 2.15, "O120–H246": 0.97}, "broken_bonds_angstrom": {"Ga6–O126": 3.55, "Ga11–O119": 2.89, "Ga12–O127": 3.01, "In22–O92": 2.7, "In25–O109": 4.12, "In25–O110": 2.95, "In28–O120": 3.32, "In32–O126": 4.53, "In33–O186": 3.07, "In34–O192": 3.17, "In36–O87": 3.16, "In38–O96": 3.22, "Zn45–O63": 2.94, "Zn48–O126": 5.39, "Zn50–O135": 2.94, "Zn53–O73": 3.77, "Zn56–O131": 3.19, "Zn57–O96": 2.39, "Zn59–O86": 3.18, "Zn60–O107": 3.73}, "atoms_with_a_hole": [{"atom": "O120", "which": "bonded to the added H", "place": "2.0 Å into the amorphous InGaZnO₄ from interface 1", "bonds_angstrom": {"H246": 0.97, "Ga6": 1.829, "In36": 2.231}, "bond_angles_degrees": [109, 120, 130], "iao_charge": -0.76, "O 1s shift, eV": {"HSE06": 2.52, "r²SCAN": 2.44, "PBEsol": 2.23}, "parts_of_PBEsol's_shift_eV": {"initial_state": 1.31, "final_state": 0.92}, "change_eV": {"HSE06": 2.47, "r²SCAN": 2.41, "PBEsol": 2.21}, "parts_of_PBEsol's_change_eV": {"initial_state": 1.54, "final_state": 0.67}}, {"atom": "Ga19", "which": "3.3 Å from the defect's centre", "place": "4.8 Å into the amorphous InGaZnO₄ from interface 1", "bonds_angstrom": {"O127": 1.753, "O107": 1.822, "O202": 1.915, "O89": 1.94}, "iao_charge": 1.07, "Ga 2p shift, eV": {"HSE06": 1.16, "r²SCAN": 1.11, "PBEsol": 1.05}, "parts_of_PBEsol's_shift_eV": {"initial_state": 1.1, "final_state": -0.05}, "change_eV": {"HSE06": 1.23, "r²SCAN": 1.17, "PBEsol": 1.08}, "parts_of_PBEsol's_change_eV": {"initial_state": 1.12, "final_state": -0.04}}, {"atom": "In33", "which": "5.2 Å from the defect's centre", "place": "1.2 Å into the amorphous InGaZnO₄ from interface 1", "bonds_angstrom": {"O126": 2.075, "O241": 2.118, "O79": 2.125, "O78": 2.167, "O122": 2.172}, "iao_charge": 1.27, "In 3d shift, eV": {"HSE06": 1.08, "r²SCAN": 1.03, "PBEsol": 0.98}, "parts_of_PBEsol's_shift_eV": {"initial_state": 0.81, "final_state": 0.17}, "change_eV": {"HSE06": 0.89, "r²SCAN": 0.84, "PBEsol": 0.79}, "parts_of_PBEsol's_change_eV": {"initial_state": 0.83, "final_state": -0.04}}, {"atom": "Zn44", "which": "3.7 Å from the defect's centre", "place": "1.1 Å into the amorphous InGaZnO₄ from interface 1", "bonds_angstrom": {"O224": 1.925, "O126": 1.931, "O186": 2.01, "O234": 2.15}, "iao_charge": 1.53, "Zn 2p shift, eV": {"HSE06": 1.05, "r²SCAN": 0.97, "PBEsol": 0.95}, "parts_of_PBEsol's_shift_eV": {"initial_state": 0.73, "final_state": 0.22}, "change_eV": {"HSE06": 0.65, "r²SCAN": 0.62, "PBEsol": 0.59}, "parts_of_PBEsol's_change_eV": {"initial_state": 0.53, "final_state": 0.06}}], "near_atoms_angstrom": {"H246": [0.0, 0.0, 0.0], "O120": [-0.77, 0.42, 0.43], "O107": [1.06, 0.25, -1.51], "Ga6": [-1.15, 1.97, -0.46], "O222": [-0.08, -2.88, -0.61], "Zn48": [-0.11, -0.55, -2.9], "In36": [-2.18, -0.39, 1.95], "In32": [2.46, -1.28, -1.58], "O126": [1.96, 2.26, 1.21], "O221": [-2.96, -1.35, 0.26], "Ga20": [-2.99, -0.42, -1.28], "Ga19": [1.37, 1.84, -2.35], "O131": [-2.67, 1.43, -1.34], "O202": [0.06, 2.98, -1.56], "O134": [-1.04, 1.01, 3.04], "O111": [-1.9, -1.04, -2.6], "O113": [-0.9, 3.3, 0.79], "Zn44": [3.32, 0.89, 1.32], "In33": [3.01, 4.04, 1.27]}, "PBEsol's initial-state changes of the near atoms' lines, with no hole, eV": {"O120 1s": 1.54, "O107 1s": 1.13, "Ga6 2p": 1.64, "O222 1s": 0.88, "Zn48 2p": 1.1, "In36 3d": 0.97, "In32 3d": 0.47, "O126 1s": 1.05, "O221 1s": 0.55, "Ga20 2p": 0.66, "Ga19 2p": 1.12, "O131 1s": 0.84, "O202 1s": 1.81, "O134 1s": 1.82, "O111 1s": 0.76, "O113 1s": 1.18}}], "agreement_of_the_functionals_on_the_changes": {"margin": 0.1, "all methods": {"on_each_atom's_sign": {"agree": 4, "disagree": 0}, "on_each_pair's_order": {"agree": 6, "disagree": 0}}, "r²SCAN against HSE06": {"on_each_atom's_sign": {"agree": 4, "disagree": 0}, "on_each_pair's_order": {"agree": 6, "disagree": 0}, "mean_difference": -0.05, "mean_absolute_difference_as_percent_of_the_mean_size": 3.8, "mean_absolute_difference_in_changes_between_atoms_as_percent_of_their_mean_size": 1.7}, "PBEsol against HSE06": {"on_each_atom's_sign": {"agree": 4, "disagree": 0}, "on_each_pair's_order": {"agree": 6, "disagree": 0}, "mean_difference": -0.143, "mean_absolute_difference_as_percent_of_the_mean_size": 10.9, "mean_absolute_difference_in_changes_between_atoms_as_percent_of_their_mean_size": 11.2}}, "median minutes for one hole on 32 CPUs, with each functional starting from the last one's orbitals": {"PBEsol": 6.7, "r²SCAN": 6.7, "HSE06": 66.5}, "run_times": ["single points of the ground state in VASP, in PBEsol, then r²SCAN, then HSE06, 2 runs (245 atoms): 4,567 to 7,522 s each on 32 vCPUs (AMD EPYC).", "single points with a core hole in VASP, in PBEsol, then r²SCAN, then HSE06, 23 runs (245 atoms): 3,062 to 6,563 s each on 32 vCPUs (AMD EPYC, Intel Xeon)."]}